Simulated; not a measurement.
{"material": "amorphous SiO₂/largely crystalline HfO₂ with an oxide layer of 75% Ge and 25% Th", "family": "dipole layers between amorphous silica and largely crystalline hafnia", "design": {"dopant": "Ge", "codopant": "Th", "share": 25}, "added_cations_1e14_per_cm2": {"Ge": 5.44, "Th": 1.81}, "method": "Learned potentials made this structure. NEP89 quenched the two films, and PET-MAD relaxed them, and then, with every mass set to 25 u, melted the middle of the stack at 5000 K, held it at 3200 K for 4.5 ps, cooled it to 1400 K in 9 ps and then to 100 K, and relaxed it. r²SCAN at 500 eV (PAW, Γ point, dipole correction) then relaxed it for up to 12 steps, towards 0.12 eV/Å. Atoms tagged 0 stayed where the potentials put them, and those tagged 2 moved as one body. The undoped stacks' and crystalline oxides' values were calculated beforehand in the DFT code, with the same PAW files. A threshold shift is the vacuum step of a blank, which is the same stack with a layer of HfO₂, less this stack's.", "check_against_measurements": "This method missed its check: for six elements, differences between mean shifts were 0.32 V off, where 0.25 was allowed and predicting no change gives 0.44. That supports a large change's direction, and not its size. The other quantities are unchecked. No measured shift was compared for Ge. No measured shift was compared for Th.", "limits": "There is no silicon channel, gate metal or fixed charge, and the layer was put at the interface by hand. The potentials have no explicit long-range electrostatics. PET-MAD's energies favour large dipoles more than r²SCAN's do, so it probably exaggerates differences between layers. The slab's free faces can set its gap. The melt's height is fixed by an assumed volume for each oxide, which the added thickness mostly repeats.", "note": "This is one small glass. Its step scatters from glass to glass by 0.6 to 1.2 V, depending on the layer, so only the mean of many is a prediction. A state's shares are as the DFT code divides it among the atoms, and another division would give other shares.", "zero_of_the_shifts": "The blank only adds HfO₂ to HfO₂, which should shift nothing, yet its vacuum step lies 0.26 ± 0.05 V from that of the stack with no layer, for an unknown cause. So the zero of these shifts is unsure by about that much, and those from the blank were mostly more negative than the measured ones. This layer's mean shift is negative from the blank and positive from the stack with no layer, so the calculation doesn't show which way it moves a threshold.", "threshold_shift_of_all_cells_V": {"mean": -0.106, "standard_error": 0.07, "cells": 124, "mean_from_the_stack_with_no_layer": 0.166}, "r2SCAN": {"vacuum_step_hafnia_less_silica_eV": -1.246, "slab_gap_eV": 3.935, "highest_filled_state_shares": {"O": 0.95, "Si": 0.0, "Hf": 0.04, "Ge": 0.0, "Th": 0.01}, "lowest_empty_state_shares": {"O": 0.58, "Si": 0.02, "Hf": 0.09, "Ge": 0.27, "Th": 0.05}, "threshold_shift_V": 0.192, "largest_force_left_eV_per_angstrom": 0.087, "dopants": {"Ge": {"effective_coordination_number": 3.94, "oxygen_bond_angstrom": 1.76, "share_of_its_oxygens_on_Si": 0.2, "share_of_its_oxygens_on_Hf": 0.55}, "Th": {"effective_coordination_number": 5.98, "oxygen_bond_angstrom": 2.35, "share_of_its_oxygens_on_Si": 0.33, "share_of_its_oxygens_on_Hf": 0.58}}, "Si_O_Si_bridges": 43, "oxygens_on_one_Si": 10, "O_O_bonds": 0}, "structure_from_the_learned_potentials": {"cell_angstrom": [10.5, 10.5, 29.0], "elements": "O Si O O O Si Si Si Si O O Si O O Si O O Si O O O Si O O O O O Si Si Si O O O O O Si O Si O Si O O O Si Si O O O Si Si O O Si O Si O O O O O O Si O O Si O O O O O O Si Hf O O Hf O Hf O Hf O O Hf O Hf O O O O O Hf Hf Hf O O Hf O O O Hf O Hf O Hf O O O O Hf Hf Hf Hf O Hf O O O Hf O O O O O Hf O Hf O O O O Hf O O O O Hf O O O O O Hf O O Ge O O O O O Ge O O Ge O Th Th O Ge O O O Ge O O O Ge O", "tags": "000101101000011110101101111000110100010111000001100111101000011001010111222211211122221111112221221122221111221112222112212122111112211121222211111111111111111111111111", "positions_angstrom": [[9.705, 2.914, 5.132], [5.353, 4.503, 6.543], [2.316, 9.972, 5.657], [5.909, 3.676, 10.453], [0.91, 6.389, 7.473], [8.42, 5.831, 11.986], [5.401, 1.667, 13.885], [0.956, 6.766, 5.873], [2.155, 8.481, 10.805], [6.154, 0.969, 7.738], [7.594, 1.298, 5.57], [10.492, 2.656, 8.282], [0.578, 3.699, 7.187], [7.705, 8.607, 9.96], [4.734, 2.609, 10.927], [1.59, 7.372, 9.772], [1.545, 9.932, 10.237], [9.18, 1.547, 5.909], [6.239, 0.06, 9.817], [6.654, 5.392, 6.164], [0.825, 4.049, 11.496], [1.077, 9.161, 13.463], [1.204, 1.643, 8.66], [8.441, 0.708, 14.249], [9.468, 6.34, 13.104], [5.31, 1.972, 12.288], [8.654, 4.229, 11.804], [7.882, 5.614, 7.169], [3.874, 9.891, 6.193], [2.011, 6.292, 8.658], [10.412, 10.141, 12.976], [6.3, 6.259, 9.76], [5.508, 2.968, 6.026], [2.862, 5.766, 11.78], [10.183, 0.298, 5.559], [0.75, 9.684, 6.122], [4.953, 0.424, 5.491], [7.718, 7.113, 9.479], [9.308, 1.839, 7.507], [2.276, 4.511, 10.974], [9.422, 0.059, 9.552], [3.335, 3.327, 11.235], [0.666, 5.363, 5.05], [6.073, 1.426, 6.173], [3.725, 6.947, 6.356], [9.153, 5.271, 6.324], [5.13, 4.514, 8.164], [2.16, 4.851, 9.372], [9.892, 3.349, 11.266], [10.303, 4.247, 5.866], [4.221, 5.457, 5.898], [9.801, 3.156, 9.657], [0.564, 0.086, 9.101], [8.042, 0.071, 11.73], [6.283, 4.688, 9.261], [3.804, 10.355, 7.758], [9.791, 1.993, 12.162], [2.442, 7.147, 5.42], [4.506, 8.368, 6.118], [0.769, 9.697, 7.756], [0.193, 8.203, 5.656], [7.829, 10.192, 10.15], [5.733, 0.034, 13.976], [7.91, 7.113, 7.82], [4.909, 0.551, 8.707], [3.731, 8.345, 11.146], [7.689, 4.542, 8.39], [4.274, 1.634, 9.695], [3.37, 6.848, 7.952], [3.886, 1.805, 14.521], [8.782, 6.398, 10.473], [9.171, 0.623, 12.755], [0.896, 6.654, 23.511], [0.888, 2.652, 21.943], [0.896, 5.177, 22.127], [4.394, 1.4, 23.524], [0.853, 9.647, 18.37], [6.129, 9.987, 18.321], [2.646, 5.503, 23.943], [0.839, 3.123, 19.775], [6.49, 2.489, 14.757], [4.342, 4.708, 13.871], [6.143, 4.063, 22.417], [6.146, 0.252, 23.95], [0.892, 1.397, 23.523], [7.892, 10.43, 22.129], [1.489, 7.112, 17.814], [2.351, 3.532, 16.106], [2.432, 9.468, 20.346], [0.656, 8.247, 14.725], [8.032, 2.282, 16.141], [4.222, 2.754, 19.652], [7.894, 6.653, 23.514], [4.39, 7.9, 21.936], [0.894, 10.432, 22.122], [0.292, 6.31, 14.521], [2.643, 2.694, 23.898], [7.889, 2.653, 21.938], [9.513, 3.964, 20.345], [8.019, 2.664, 19.784], [6.146, 7.943, 23.891], [7.893, 1.401, 23.522], [4.395, 10.428, 22.135], [2.644, 4.061, 22.422], [9.933, 1.593, 19.638], [6.161, 3.595, 20.167], [2.279, 1.842, 19.03], [9.596, 3.312, 15.446], [6.144, 9.315, 22.419], [9.643, 9.318, 22.408], [6.091, 4.975, 18.05], [1.07, 8.0, 19.769], [5.715, 8.608, 16.764], [4.394, 6.648, 23.518], [2.638, 7.946, 23.889], [9.636, 2.697, 23.9], [7.89, 7.903, 21.929], [2.738, 10.486, 18.64], [4.469, 6.356, 17.928], [9.645, 5.508, 23.941], [4.393, 5.177, 22.128], [8.016, 8.922, 18.243], [9.644, 7.948, 23.879], [4.518, 7.338, 19.795], [4.39, 2.649, 21.938], [2.642, 9.314, 22.414], [7.602, 3.414, 17.826], [3.034, 10.278, 16.544], [4.691, 0.854, 18.972], [6.185, 8.871, 20.151], [9.462, 10.468, 18.556], [9.645, 0.253, 23.939], [6.144, 5.501, 23.942], [2.671, 3.905, 20.353], [4.093, 8.864, 18.537], [8.029, 7.702, 19.815], [2.639, 0.251, 23.942], [6.501, 6.315, 19.559], [7.893, 5.18, 22.126], [0.896, 7.902, 21.925], [6.141, 2.694, 23.893], [9.642, 4.065, 22.422], [9.642, 9.029, 20.312], [4.983, 7.342, 14.682], [7.139, 10.156, 14.928], [9.948, 6.008, 16.237], [2.67, 6.851, 20.133], [4.64, 3.676, 18.011], [0.606, 4.288, 18.178], [9.36, 1.04, 16.952], [2.7, 0.651, 15.044], [7.505, 0.804, 19.19], [7.651, 8.475, 14.852], [6.467, 7.437, 15.675], [2.386, 6.248, 15.141], [4.73, 6.686, 12.451], [3.394, 7.786, 16.504], [6.872, 5.946, 16.439], [0.786, 3.06, 15.333], [1.103, 1.375, 15.012], [9.788, 6.696, 19.166], [1.391, 8.177, 12.229], [0.175, 5.912, 17.809], [1.183, 4.331, 14.073], [6.9, 6.2, 12.424], [2.508, 9.858, 13.878], [2.917, 4.573, 14.761], [6.872, 0.44, 16.499]]}, "structure_after_r2SCAN": {"cell_angstrom": [10.5, 10.5, 29.0], "elements": "O Si O O O Si Si Si Si O O Si O O Si O O Si O O O Si O O O O O Si Si Si O O O O O Si O Si O Si O O O Si Si O O O Si Si O O Si O Si O O O O O O Si O O Si O O O O O O Si Hf O O Hf O Hf O Hf O O Hf O Hf O O O O O Hf Hf Hf O O Hf O O O Hf O Hf O Hf O O O O Hf Hf Hf Hf O Hf O O O Hf O O O O O Hf O Hf O O O O Hf O O O O Hf O O O O O Hf O O Ge O O O O O Ge O O Ge O Th Th O Ge O O O Ge O O O Ge O", "tags": "000101101000011110101101111000110100010111000001100111101000011001010111222211211122221111112221221122221111221112222112212122111112211121222211111111111111111111111111", "positions_angstrom": [[9.705, 2.914, 5.132], [5.353, 4.503, 6.543], [2.316, 9.972, 5.657], [5.86, 3.804, 10.455], [0.91, 6.389, 7.473], [8.518, 5.984, 11.928], [5.378, 2.052, 13.75], [0.956, 6.766, 5.873], [2.158, 8.508, 10.767], [6.154, 0.969, 7.738], [7.594, 1.298, 5.57], [10.492, 2.656, 8.282], [0.578, 3.699, 7.187], [7.712, 8.636, 9.982], [4.696, 2.698, 10.834], [1.574, 7.365, 9.785], [1.49, 9.937, 10.235], [9.18, 1.547, 5.909], [6.166, 0.012, 9.793], [6.654, 5.392, 6.164], [0.83, 4.188, 11.459], [1.165, 9.525, 13.306], [1.204, 1.643, 8.66], [8.428, 1.106, 14.074], [9.595, 6.636, 12.926], [5.348, 2.059, 12.138], [8.715, 4.368, 11.825], [7.882, 5.614, 7.169], [3.874, 9.891, 6.193], [2.011, 6.292, 8.658], [10.295, 10.204, 12.85], [6.303, 6.321, 9.736], [5.508, 2.968, 6.026], [2.954, 5.844, 11.669], [10.183, 0.298, 5.559], [0.75, 9.684, 6.122], [4.953, 0.424, 5.491], [7.731, 7.158, 9.455], [9.308, 1.839, 7.507], [2.298, 4.58, 10.947], [9.383, 0.082, 9.509], [3.284, 3.338, 11.222], [0.666, 5.363, 5.05], [6.073, 1.426, 6.173], [3.725, 6.947, 6.356], [9.153, 5.271, 6.324], [5.13, 4.514, 8.164], [2.184, 4.846, 9.333], [9.912, 3.488, 11.201], [10.303, 4.247, 5.866], [4.221, 5.457, 5.898], [9.807, 3.274, 9.6], [0.53, 0.094, 9.088], [7.973, 0.224, 11.654], [6.284, 4.749, 9.241], [3.804, 10.355, 7.758], [9.84, 2.081, 11.981], [2.442, 7.147, 5.42], [4.506, 8.368, 6.118], [0.769, 9.697, 7.756], [0.193, 8.203, 5.656], [7.789, 10.229, 10.118], [5.644, 0.45, 14.04], [7.91, 7.113, 7.82], [4.909, 0.551, 8.707], [3.739, 8.436, 11.046], [7.689, 4.542, 8.39], [4.287, 1.726, 9.596], [3.37, 6.848, 7.952], [3.846, 2.346, 14.278], [8.838, 6.427, 10.367], [9.138, 0.795, 12.63], [0.863, 7.476, 23.194], [0.855, 3.474, 21.626], [0.863, 5.999, 21.81], [4.361, 2.222, 23.207], [0.805, 10.398, 18.077], [6.088, 10.712, 18.057], [2.613, 6.326, 23.626], [0.812, 3.871, 19.472], [6.459, 2.977, 14.503], [4.397, 5.068, 13.886], [6.111, 4.885, 22.1], [6.113, 1.074, 23.633], [0.86, 2.219, 23.206], [7.859, 11.253, 21.812], [1.464, 7.848, 17.558], [2.221, 3.779, 15.941], [2.42, 10.25, 20.021], [1.024, 8.716, 14.702], [7.986, 2.954, 15.882], [4.152, 3.477, 19.342], [7.862, 7.475, 23.197], [4.358, 8.723, 21.619], [0.861, 11.254, 21.805], [0.484, 6.79, 14.26], [2.61, 3.516, 23.581], [7.856, 3.476, 21.621], [9.482, 4.736, 20.027], [8.008, 3.395, 19.488], [6.114, 8.765, 23.574], [7.861, 2.224, 23.205], [4.362, 11.25, 21.818], [2.611, 4.884, 22.105], [9.884, 2.346, 19.36], [6.114, 4.389, 19.828], [2.246, 2.562, 18.776], [9.515, 3.928, 15.039], [6.111, 10.137, 22.102], [9.61, 10.14, 22.091], [6.041, 5.654, 17.885], [1.04, 8.78, 19.468], [5.741, 9.278, 16.463], [4.362, 7.47, 23.202], [2.605, 8.768, 23.572], [9.604, 3.52, 23.583], [7.857, 8.725, 21.612], [2.7, 11.225, 18.279], [4.453, 7.058, 17.702], [9.612, 6.33, 23.624], [4.361, 5.999, 21.811], [7.993, 9.655, 17.963], [9.612, 8.771, 23.562], [4.477, 8.116, 19.514], [4.358, 3.472, 21.621], [2.61, 10.136, 22.097], [7.564, 4.099, 17.55], [2.904, 10.895, 16.19], [4.642, 1.592, 18.632], [6.144, 9.643, 19.861], [9.42, 11.212, 18.27], [9.613, 1.076, 23.622], [6.112, 6.324, 23.625], [2.637, 4.676, 20.036], [4.049, 9.593, 18.194], [8.002, 8.447, 19.527], [2.607, 1.074, 23.625], [6.464, 7.086, 19.33], [7.861, 6.003, 21.809], [0.864, 8.725, 21.608], [6.108, 3.516, 23.576], [9.61, 4.887, 22.106], [9.612, 9.8, 20.012], [5.005, 7.809, 14.458], [7.144, 10.636, 14.859], [9.996, 6.633, 15.915], [2.637, 7.635, 19.867], [4.564, 4.384, 17.694], [0.608, 5.043, 17.895], [9.419, 1.82, 16.677], [2.598, 1.211, 14.666], [7.469, 1.533, 18.937], [7.704, 8.978, 14.689], [6.462, 7.992, 15.472], [2.476, 6.58, 15.166], [4.834, 6.808, 12.334], [3.36, 8.406, 16.208], [6.9, 6.544, 16.279], [0.675, 3.517, 15.018], [0.985, 1.878, 14.508], [9.735, 7.452, 18.845], [1.46, 8.298, 12.27], [0.153, 6.655, 17.518], [1.294, 4.816, 13.897], [7.02, 6.388, 12.369], [2.495, 10.455, 13.439], [2.957, 4.913, 14.761], [6.948, 1.096, 16.334]]}, "run_times": ["melt and quench of 2 cells with the learned potential PET-MAD, 64 runs (168 atoms): 2,076 to 5,942 s each on 4 vCPUs (AMD EPYC, Intel Xeon).", "r²SCAN relaxation, 127 runs (168 atoms): 163 to 1,431 s each on 16 vCPUs (AMD EPYC, Intel Xeon).", "HSE06 single point, 4 runs (168 atoms): 518 to 877 s each on 16 vCPUs (AMD EPYC, Intel Xeon)."]}